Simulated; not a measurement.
{"formula": "Sc3Zr3FeTe2", "space_group": "P-62m", "property": "magnetic ground state among collinear orders", "method": {"name": "r²SCAN", "program": "dft", "known_error": "On metals of V to Ni other than oxides and halides in our tests, it told rightly whether a magnet has a net moment or is an antiferromagnet in 82 of 96, made strong magnets' net moments 14% too large on average, and gave moments to 13 of 22 that have no magnetic order. Its competing phases and elements may have used any of our builds. Put on one zero, their energies agreed within 0.13 meV per atom in nine of ten, but about one magnetic run in fifty ended in another state."}, "notes": ["The moments are spins alone, and a site's is that within a sphere whose radius is about 0.4 of its atom's shortest bond.", "The values with spin–orbit coupling rest on a further run, with no atom moved and the spins started along c. All the others leave it out.", "Plain r²SCAN's moments in the antiferromagnetic metals that we tested were about right where the measured ones are large, but 1 to 2 μB too high where those are about 2 μB or less. Plain r²SCAN also gives moments, small or large, to many metals that have no magnetic order."], "caution": "Some of these results are doubtful; see the notes after them.", "structure": {"cell": {"a": 7.753, "c": 3.677}, "sites": [["Sc", "3f", 0.2396, 0, 0], ["Zr", "3g", 0.598, 0, 0.5], ["Fe", "1b", 0, 0, 0.5], ["Te", "2c", "1/3", "2/3", 0]], "relaxed_in": "r²SCAN", "starting_structure": "a calculated one from the Open Quantum Materials Database"}, "values": {"magnetic_order": "antiferromagnetic", "kind_of_order_is_decided_in_this_method": true, "net_moment_μB_per_formula_unit": 0.0, "site_moments_μB": {"Sc": [0.12, -0.12], "Zr": [0.05, -0.05, 0.02, -0.02], "Fe": [2.28, -2.28]}, "with_spin_orbit": {"sizes_of_spin_moments_μB": {"Fe": 2.26}}, "without_it_on_the_same_k_points": {"sizes_of_spin_moments_μB": {"Fe": 2.27}}, "list_of_orders": [{"order": "the ground state's order (spins opposed in none of the Fe–Fe pairs at 3.68 Å and 2/3 at 7.75 Å)", "energy_meV_per_magnetic_atom": -27}, {"order": "spins opposed in none of the Fe–Fe pairs at 3.68 Å and 1/3 at 7.75 Å", "energy_meV_per_magnetic_atom": -21}, {"order": "parallel spins", "energy_meV_per_magnetic_atom": 0}, {"order": "spins opposed in half of the Fe–Fe pairs at 3.68 Å and none at 7.75 Å", "energy_meV_per_magnetic_atom": 77}, {"order": "spins opposed in all of the Fe–Fe pairs at 3.68 Å and none at 7.75 Å", "energy_meV_per_magnetic_atom": 130}]}, "ground_state": {"method": "r²SCAN", "program": "dft", "energy_above_hull_meV_per_atom": 95}, "notes_on_the_results": {"notes": ["By their coarse meshes of k-points, the list's energies can be several meV off.", "Spins are parallel out to 7.35 Å, and opposed in 2/3 of the Fe–Fe pairs at 7.75 Å and in 2/3 at 8.58 Å. The spins form alternating (100) layers, 6.7 Å apart.", "This is the lowest state found from 12 collinear starts. The list's distances and energies, per Fe, are from rougher runs with fewer k-points, on the structure relaxed from parallel spins. With the full k-points, and relaxed only where that promised a gain, this state lies 32 meV per Fe below parallel spins. Relaxing this order promised next to no gain, so its structure is the one to which the parallel start relaxed. The list leaves out further states, from +86 up."]}}